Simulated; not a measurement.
{"formula": "RuOF", "space_group": "P2_1/c", "property": "Bader charges", "method": {"name": "r²SCAN, with Bader's analysis of the density", "program": "our DFT code", "known_error": "In our tests on over 100 crystals, our DFT code's and VASP's mean charges of an element differed by 0.01 e in the median, and by about 0.3 e at most, in perchlorates, where our DFT code's match a calculation with all the electrons."}, "notes": ["A Bader charge is not an oxidation state: in a salt it's usually smaller, and in an alloy it also counts how the atoms share the space.", "Our own script averages the atoms' charges, and gives any maximum of the density on a bond between two like atoms of a non-metal or metalloid to those atoms.", "Electrons between the atoms, as in an electride, count as an atom's unless the density has a maximum there."], "structure": {"cell": {"a": 5.039, "b": 4.688, "c": 5.66, "beta": 98.92}, "sites": [["Ru", "4e", 0.2364, 0.0272, 0.3654], ["O", "4e", 0.0849, 0.1976, 0.6352], ["F", "4e", 0.4061, 0.7115, 0.6092]], "relaxed_in": "r²SCAN", "starting_structure": "a calculated one from the Open Quantum Materials Database"}, "values": {"mean_charges_e": {"Ru": 1.58, "O": -0.9, "F": -0.69}, "mean_basin_volumes_Å3": {"Ru": 12.1, "O": 10.4, "F": 10.5}}, "ground_state": {"method": "r²SCAN", "program": "our DFT code", "energy_above_hull_meV_per_atom": 105, "magnetic_order": "none"}, "run_times": {"this_property": ["Our DFT code, r²SCAN single point with Bader charges (12 atoms, 672 k-points): 12 s on 16 vCPUs (AMD EPYC)."]}}